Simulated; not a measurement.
{"formula": "V2P4S13", "space_group": "P-1", "property": "relaxed structure and formation energy", "method": {"name": "r²SCAN+rVV10", "program": "dft", "known_error": "On layered crystals in our tests, it missed measured formation enthalpies by 0.08 eV per atom and volumes by 1.9% on average. Its competing phases and elements may have used any of our builds. Put on one zero, their energies agreed within 0.13 meV per atom in nine of ten, but about one magnetic run in fifty ended in another state."}, "notes": ["DFT took every step of the relaxation. No distortion of lower symmetry was looked for, except any that an order of spins or orbitals brings, so the crystal may be unstable against one.", "The hull is built from a list of measured and predicted phases of these elements, in the same method. Most of those were relaxed by a learned potential and then loosely by DFT, which in a few left the potential's cell as it was.", "In our tests the cohesive energies of 22 transition metals missed by 0.4 eV per atom on average, and a compound carries its elements' errors in proportion.", "A label such as V1 counts that element's sites, in the structure's order.", "The formation energy is relative to bcc V, black P (measured enthalpies usually start from red P or else from white P, which lies higher) and orthorhombic S₈.", "Our list of phases has no other structure of this formula, so none was compared.", "Without a U, the gap in r²SCAN+rVV10 of a compound with moments on an open d shell can be several times too narrow.", "r²SCAN+rVV10 can choose the wrong magnetic order, or give one to a crystal that really has none."], "structure": {"cell": {"a": 9.112, "b": 9.717, "c": 11.637, "alpha": 72.34, "beta": 69.34, "gamma": 69.78}, "sites": [["V", "2i", 0.1021, 0.0034, 0.1122], ["V", "2i", 0.3953, 0.4976, 0.3889], ["P", "2i", 0.0027, 0.257, 0.8937], ["P", "2i", 0.2594, 0.4286, 0.2228], ["P", "2i", 0.2761, 0.0659, 0.2523], ["P", "2i", 0.3744, 0.7677, 0.4789], ["S", "2i", 0.0263, 0.1788, 0.7432], ["S", "2i", 0.0363, 0.1344, 0.2849], ["S", "2i", 0.0747, 0.5069, 0.1284], ["S", "2i", 0.1547, 0.8464, 0.9587], ["S", "2i", 0.1739, 0.3904, 0.408], ["S", "2i", 0.1962, 0.7069, 0.456], ["S", "2i", 0.2062, 0.2066, 0.9434], ["S", "2i", 0.3591, 0.999, 0.4155], ["S", "2i", 0.3679, 0.9133, 0.1431], ["S", "2i", 0.3809, 0.7335, 0.6552], ["S", "2i", 0.4006, 0.2339, 0.1472], ["S", "2i", 0.4164, 0.5551, 0.1672], ["S", "2i", 0.4126, 0.3674, 0.612]], "relaxed_in": "r²SCAN+rVV10", "before_relaxation": {"source": "a measured one from the Crystallography Open Database", "space_group": "P-1", "cell": {"a": 9.112, "b": 9.68, "c": 11.62, "alpha": 72.15, "beta": 69.18, "gamma": 69.87}, "sites": [["V", "2i", 0.1012, 0.0079, 0.1101], ["V", "2i", 0.396, 0.4936, 0.3906], ["P", "2i", 0.0018, 0.258, 0.8914], ["P", "2i", 0.2594, 0.4286, 0.2223], ["P", "2i", 0.2773, 0.0653, 0.2521], ["P", "2i", 0.372, 0.7676, 0.479], ["S", "2i", 0.0243, 0.182, 0.7414], ["S", "2i", 0.0375, 0.1345, 0.2835], ["S", "2i", 0.0737, 0.5058, 0.1303], ["S", "2i", 0.156, 0.8452, 0.9591], ["S", "2i", 0.1759, 0.3872, 0.4087], ["S", "2i", 0.1946, 0.7068, 0.4572], ["S", "2i", 0.2058, 0.2065, 0.9418], ["S", "2i", 0.3559, 0.9994, 0.4167], ["S", "2i", 0.3687, 0.9124, 0.1441], ["S", "2i", 0.3802, 0.7318, 0.656], ["S", "2i", 0.4001, 0.2346, 0.147], ["S", "2i", 0.4134, 0.5578, 0.1662], ["S", "2i", 0.4146, 0.3646, 0.6139]]}}, "values": {"formation_energy_eV_per_atom": -0.516, "energy_above_hull_meV_per_atom": 0, "cohesive_energy_eV_per_atom": 3.89, "band_gap_eV": 0.81, "gap_is_direct": false, "least_direct_gap_eV": 0.84, "density_g_per_cm3": 2.41, "volume_Å3_per_atom": 23.29, "magnetic_order": "ferrimagnetic", "kind_of_order_is_decided_in_this_method": true, "net_moment_μB_per_formula_unit": 0.0, "dimensions_of_bonding": 2, "is_polar": false, "nearest_neighbours_Å": {"P–S": 1.98, "V–S": 2.33}, "neighbours": {"V1 and V2": "6 S at 2.33 to 2.56 Å [VS₆ octahedron, angles 80 to 102°]", "P1, P2, P3 and P4": "4 S at 1.98 to 2.13 Å", "S1, S2, S5, S6, S7, S9, S10 and S12": "1 P at 1.98 to 2.03 Å and 1 V at 2.33 to 2.51 Å (P–S–V 81 to 88°)", "S3, S8 and S11": "2 P at 2.11 to 2.13 Å (105 to 107° apart)", "S4 and S13": "1 P at 2.06 Å and 2 V at 2.51 to 2.56 Å"}, "shortest_distances_of_other_pairs_Å": {"V–V": 3.73}, "lowest_mixture_of_other_formulas": [{"formula": "VPS4", "space_group": "C2/m", "share_of_atoms": 0.632, "formation_energy_eV_per_atom": -0.672, "structure_is_by_analogy": true}, {"formula": "P4S10", "space_group": "P-1", "share_of_atoms": 0.368, "formation_energy_eV_per_atom": -0.209, "structure_is_from": "the Materials Project"}], "energy_above_that_mixture_meV_per_atom": -14}, "measured": ["Measured at an unlisted temperature: a = 9.112 Å, b = 9.680 Å, c = 11.620 Å, α = 72.15°, β = 69.18° and γ = 69.87° (Evain et al., Journal of Solid State Chemistry 56, 12, 1985; COD 1529915). The relaxed volume is 0.7% larger. In the measured cell, the relaxed fractional coordinates put every atom within 0.05 Å of its measured place.", "Measured: volume 23.14 Å³/atom (diffraction)."], "notes_on_the_results": {"notes": ["Through its 6 S, each V shares edges with 1 V and 3 P. Through their 4 S, P1 and P4 each share edges with 2 V, and a corner with 1 P (P–S–P 105 to 107°). Through their 4 S, P2 and P3 each share an edge with 1 V, and corners with 2 P (P–S–P 105 to 107°).", "The strongest bonds, judged by their lengths, form layers, and the shortest contact between those is S–S at 3.45 Å.", "Started from a learned potential's guess instead, DFT ends with 2 of the 38 atoms over 0.15 Å from the places that are given, by up to 0.16 Å for V, and with other spins. That is 37 meV higher for all 38 atoms together, though on another k-mesh.", "The relaxed crystal is itself among the listed phases, one from the Materials Project, and the Materials Project or the COD lists a sample in its space group.", "Its opposed V moments are equal, as in an antiferromagnet, and it counts as ferrimagnetic only because no symmetry relates their sites.", "The band gap runs from the top of the valence bands at the zone-boundary point k = (0.5, 0.5, 0) in the spin of the negative moments to the bottom of the conduction bands at the zone-boundary point k = (0, 0.5, 0.5) in the other. The least direct gap within one spin lies at the zone-boundary point k = (0.5, 0.5, 0). Here k is in the reciprocal axes of the conventional cell."]}, "run_times": {"relaxation_and_ground_state": ["The learned potential PET-OMat, first guess at the structure, which DFT may not use (38 atoms): 15 s on 4 vCPUs (AMD EPYC).", "r²SCAN+rVV10 single point, 86 runs: from 8 s (38 atoms, 36 k-points, light settings) to 90 s (76 atoms, 18 k-points, spin-polarised, light settings) on 16 vCPUs, summing to 52 min.", "r²SCAN+rVV10 relaxation, 11 runs (spin-polarised): from 29 s (38 atoms, 12 k-points, 5 steps) to 2.1 min (38 atoms, 36 k-points, 8 steps) on 16 vCPUs, summing to 14 min.", "r²SCAN+rVV10 single point with band energies, 2 runs (38 atoms, 48 k-points, spin-polarised): 86 s (bands at 59 k-points) and 1.9 min (bands at 105 k-points) on 16 vCPUs (AMD EPYC).", "Together these used 18 vCPU-hours."]}}